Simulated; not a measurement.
{"formula": "TiP2O7", "space_group": "P2_1/c", "property": "orbital make-up of the electronic states", "method": {"name": "r²SCAN, with Löwdin's projections of the states", "program": "our DFT code", "known_error": "In our tests on 61 crystals, our DFT code and VASP agreed within 0.05 eV on a centre and 1 point on a share nine times in ten, but another choice of orbitals often changes a share by 10 to 60% of itself, and typically moves a centre by 0.1 eV, or by 0.3 for an early metal's d and 0.7 for a metal's p."}, "notes": ["Our DFT code projects the states on free atoms' orbitals, made orthogonal by Löwdin's method, and our own script averages over energy, so counts and shares are approximate.", "A shell's centre is the mean energy of the middle 80% of its filled states, over all its element's atoms, and its marks are the means around their 10% and 90% points. Its count includes its share of the bonds, so a formally empty shell has one too.", "What a shell has below the lowest energy that is counted, as in the 2s bands of N, O and F, is left out, so its count can be short.", "Energies are from the valence-band top, and states are counted down to −12 eV. A shell may have gaps between its marks, so its centre is a mean and needn't be a level. Weight in a distant band can pull a mark far out, and the centre too.", "The shares of the highest filled and the lowest empty state are means over any states that are degenerate with them. Those within 0.3 eV can differ, since a flatter band nearby can outweigh that state.", "The rest of the states lies in shells that aren't named, such as most elements' outer s, or in no orbital, as between the atoms. Most metals' empty p shells aren't projected on, so their neighbours' counts and shares take in part of that weight.", "The remaining notes are on the crystal's structure and ground state.", "In a wide-gap oxide of Ti, V, Nb, Ta, Mo or W, the gap in r²SCAN is typically 0 to 15% below the measured edge of absorption, by our tests."], "structure": {"cell": {"a": 8.732, "b": 5.174, "c": 13.215, "beta": 116.49}, "sites": [["Ti", "4e", 0.2282, 0.248, 0.465], ["P", "4e", 0.1851, 0.7367, 0.6155], ["P", "4e", 0.3394, 0.7401, 0.8618], ["O", "4e", 0.017, 0.7337, 0.1223], ["O", "4e", 0.2054, 0.032, 0.0779], ["O", "4e", 0.2162, 0.5558, 0.0467], ["O", "4e", 0.2367, 0.5437, 0.3799], ["O", "4e", 0.261, 0.0232, 0.3589], ["O", "4e", 0.3337, 0.7206, 0.2406], ["O", "4e", 0.4739, 0.2431, 0.0556]], "relaxed_in": "r²SCAN", "starting_structure": "a calculated one from the Materials Project"}, "values": {"filled_shells": {"Ti 3d": {"electrons_per_atom": 1.9, "centre_eV": -4.0, "lower_mark_eV": -7.0, "upper_mark_eV": -1.5}, "P 3p": {"electrons_per_atom": 1.0, "centre_eV": -5.42, "lower_mark_eV": -8.7, "upper_mark_eV": -2.3}, "O 2p": {"electrons_per_atom": 5.0, "centre_eV": -3.01, "lower_mark_eV": -6.8, "upper_mark_eV": -0.6}}, "shares_within_0.3_eV_of_the_valence_band_top_percent": {"O 2p": 98, "Ti 3d": 1, "the rest": 1}, "shares_within_0.3_eV_of_the_conduction_band_bottom_percent": {"Ti 3d": 83, "O 2p": 10, "P 3p": 3, "the rest": 4}, "shares_of_the_highest_filled_state_percent": {"O 2p": 98, "Ti 3d": 1, "the rest": 1}, "shares_of_the_lowest_empty_state_percent": {"Ti 3d": 85, "O 2p": 6, "P 3p": 6, "the rest": 3}}, "ground_state": {"method": "r²SCAN", "program": "our DFT code", "energy_above_hull_meV_per_atom": 0, "magnetic_order": "none"}, "run_times": {"this_property": ["Our DFT code, r²SCAN single point with density of states (40 atoms, 45 k-points, 385-point k-mesh for the density of states): 79 s on 16 vCPUs (AMD EPYC)."]}}